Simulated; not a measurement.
{"material": "amorphous SiO₂/largely crystalline HfO₂ with an oxide layer of 75% Al and 25% Gd", "family": "dipole layers between amorphous silica and largely crystalline hafnia", "design": {"dopant": "Al", "codopant": "Gd", "share": 25}, "added_cations_1e14_per_cm2": {"Al": 5.44, "Gd": 1.81}, "method": "Learned potentials made this structure. NEP89 quenched the two films, and PET-MAD relaxed them, and then, with every mass set to 25 u, melted the middle of the stack at 5000 K, held it at 3200 K for 4.5 ps, cooled it to 1400 K in 9 ps and then to 100 K, and relaxed it. r²SCAN in VASP at 420 eV (PAW, Γ point, dipole correction) then relaxed it for up to 12 steps, towards 0.12 eV/Å. Atoms tagged 0 stayed where the potentials put them, and those tagged 2 moved as one body. A threshold shift is the vacuum step of a blank, which is the same stack with a layer of HfO₂, less this stack's. The learned potential is poor for open 4f shells, so it melted Y in place of Gd, and only the DFT relaxation tells the two apart. There Gd is trivalent, with its 4f electrons held in the core, so their levels are left out of the gap. Our DFT code has no PAW file of Eu, Gd or Yb with 4f in the core, so VASP calculated these cells. The undoped ones are our DFT code's.", "check_against_measurements": "This method missed its check: for six elements, differences between mean shifts were 0.32 V off, where 0.25 was allowed and predicting no change gives 0.44. That supports a large change's direction, and not its size. The other quantities are unchecked. Measured with Al alone, in other stacks: +40 mV for each 10¹⁴/cm² (Suarez-Segovia et al., IEEE Electron Device Letters), and +0.12 V for 0.56 nm of its oxide (Zheng et al., IEEE Transactions on Electron Devices, 2022). Measured with Gd alone, in other stacks: about −0.35 V from a cap of unknown dose, though +0.11 V without the gate's silicon overlayer (Caraveo-Frescas et al., Applied Physics Letters, 2012).", "limits": "There is no silicon channel, gate metal or fixed charge, and the layer was put at the interface by hand. The potentials have no explicit long-range electrostatics. PET-MAD's energies favour large dipoles more than r²SCAN's do, so it probably exaggerates differences between layers. The slab's free faces can set its gap. The melt's height is fixed by an assumed volume for each oxide, which the added thickness mostly repeats.", "note": "This is one small glass. Its step scatters from glass to glass by 0.6 to 1.2 V, depending on the layer, so only the mean of many is a prediction. A state's shares are of its weight inside VASP's PAW spheres, and another division would give other shares.", "zero_of_the_shifts": "The blank only adds HfO₂ to HfO₂, which should shift nothing, yet its vacuum step lies 0.26 ± 0.05 V from that of the stack with no layer, for an unknown cause. So the zero of these shifts is unsure by about that much, and those from the blank were mostly more negative than the measured ones. This layer's mean shift is negative from the blank and positive from the stack with no layer, so the calculation doesn't show which way it moves a threshold.", "threshold_shift_of_all_cells_V": {"mean": -0.094, "standard_error": 0.076, "cells": 127, "mean_from_the_stack_with_no_layer": 0.171}, "r2SCAN": {"vacuum_step_hafnia_less_silica_eV": -1.955, "slab_gap_eV": 4.083, "highest_filled_state_shares": {"Si": 0.01, "O": 0.98, "Hf": 0.0, "Al": 0.0, "Gd": 0.01}, "lowest_empty_state_shares": {"Si": 0.0, "O": 0.13, "Hf": 0.87, "Al": 0.0, "Gd": 0.0}, "threshold_shift_V": 0.339, "largest_force_left_eV_per_angstrom": 0.288, "dopants": {"Al": {"effective_coordination_number": 3.93, "oxygen_bond_angstrom": 1.766, "share_of_its_oxygens_on_Si": 0.47, "share_of_its_oxygens_on_Hf": 0.47}, "Gd": {"effective_coordination_number": 5.01, "oxygen_bond_angstrom": 2.287, "share_of_its_oxygens_on_Si": 0.82, "share_of_its_oxygens_on_Hf": 0.09}}, "Si_O_Si_bridges": 40, "oxygens_on_one_Si": 16, "O_O_bonds": 0}, "structure_from_the_learned_potentials": {"cell_angstrom": [10.5, 10.5, 29.0], "elements": "Si O Si O O O O O O Si O O O O Si Si O Si O Si O O O O Si O Si Si O O Si O O Si Si Si O O O Si O Si O O O Si Si Si Si O O O O O O O O O O O Si Si O O Si O O Si O O O O Hf O O O O O O O O O O O Hf Hf Hf O Hf O O O O O Hf Hf O O Hf O Hf O O O Hf O O O O Hf Hf O O Hf O O O O Hf Hf O O Hf Hf O O Hf O O Hf O O O Hf Hf O O O Hf O Hf O Hf O O Al Al O Gd Al O O O O O O O O Al Gd Al O Al O", "tags": "11101010110010101110000110000110000010011010110111100110111000100001110011112122211211121222111221212222121122212221211121121112211112211221222211111111111111111111", "positions_angstrom": [[6.426, 1.086, 12.708], [10.094, 8.674, 12.562], [2.969, 8.024, 11.913], [9.895, 1.526, 6.358], [5.308, 2.254, 12.85], [2.95, 8.216, 5.636], [2.721, 9.099, 13.016], [3.954, 6.67, 9.061], [8.278, 4.772, 13.029], [1.782, 2.322, 12.498], [7.539, 0.433, 5.59], [5.524, 9.154, 5.561], [1.584, 7.105, 11.823], [8.316, 4.594, 8.002], [6.627, 9.29, 11.102], [4.426, 3.384, 8.884], [5.109, 4.79, 12.755], [7.253, 4.223, 9.195], [0.502, 3.181, 12.942], [0.412, 2.685, 6.901], [1.203, 8.597, 7.548], [1.874, 0.763, 8.526], [1.94, 2.366, 6.485], [7.464, 5.374, 10.381], [8.593, 5.066, 11.506], [10.326, 4.081, 6.336], [7.068, 9.426, 6.032], [8.041, 10.284, 8.631], [0.317, 2.795, 8.53], [5.764, 8.359, 10.092], [2.088, 5.596, 15.676], [9.375, 7.399, 7.582], [2.1, 6.208, 7.131], [9.219, 7.242, 5.964], [4.06, 9.236, 6.291], [2.875, 1.327, 7.336], [1.348, 3.362, 18.547], [3.12, 4.274, 8.556], [8.546, 5.795, 5.639], [4.557, 6.047, 13.631], [7.359, 8.619, 12.36], [1.636, 7.568, 6.358], [7.74, 10.031, 10.163], [5.764, 4.244, 8.531], [7.389, 2.825, 9.963], [4.537, 3.44, 12.102], [8.265, 1.59, 6.467], [4.34, 8.213, 9.322], [0.066, 7.675, 11.43], [4.515, 3.197, 10.506], [5.756, 0.047, 11.646], [0.289, 7.352, 5.431], [3.415, 0.221, 6.292], [9.793, 6.225, 11.498], [3.25, 8.694, 10.452], [9.588, 9.929, 8.295], [4.168, 7.077, 12.43], [2.939, 3.505, 12.504], [10.002, 1.112, 10.308], [7.849, 1.303, 8.046], [10.303, 8.498, 8.345], [2.657, 5.803, 8.605], [1.4, 5.847, 9.554], [7.112, 9.356, 7.664], [8.732, 4.411, 6.458], [4.313, 8.902, 7.842], [8.168, 8.371, 5.43], [0.825, 1.599, 9.536], [2.5, 10.033, 18.401], [10.492, 8.218, 9.928], [4.19, 2.051, 7.982], [7.878, 3.098, 5.965], [5.592, 0.798, 15.833], [2.859, 5.124, 17.019], [8.169, 8.52, 19.465], [9.629, 10.099, 17.383], [0.686, 4.279, 23.569], [4.104, 2.952, 19.149], [4.188, 4.28, 23.569], [0.687, 9.528, 23.57], [9.439, 1.87, 21.56], [6.449, 0.328, 14.15], [0.601, 5.697, 19.892], [7.687, 9.527, 23.569], [6.356, 9.116, 18.767], [2.704, 8.48, 19.656], [6.007, 5.102, 19.305], [4.189, 9.528, 23.569], [2.433, 1.629, 19.232], [5.938, 9.845, 21.75], [5.936, 1.872, 21.56], [9.439, 9.845, 21.749], [7.749, 5.819, 19.873], [7.509, 0.447, 19.798], [6.86, 3.491, 16.728], [2.437, 8.378, 23.14], [4.184, 7.088, 23.507], [1.342, 9.693, 15.616], [9.438, 3.128, 23.142], [9.532, 3.823, 10.938], [4.188, 5.713, 22.039], [7.69, 4.278, 23.57], [7.69, 7.086, 23.51], [4.189, 1.838, 23.516], [9.545, 6.941, 19.373], [2.437, 4.597, 21.751], [4.11, 0.563, 20.018], [2.266, 1.639, 17.083], [9.439, 4.592, 21.747], [5.938, 3.128, 23.143], [9.439, 8.377, 23.141], [9.327, 7.115, 17.368], [0.688, 7.086, 23.514], [4.189, 0.466, 22.044], [2.432, 7.124, 21.556], [4.161, 5.579, 19.915], [0.689, 1.837, 23.515], [1.112, 6.899, 15.642], [7.194, 6.703, 15.939], [10.214, 8.305, 16.0], [2.44, 1.875, 21.561], [10.172, 2.184, 16.053], [9.537, 10.107, 19.379], [2.438, 3.13, 23.144], [0.305, 8.557, 19.594], [7.924, 1.597, 12.363], [2.39, 5.146, 18.948], [5.939, 4.595, 21.751], [5.939, 7.121, 21.558], [5.689, 1.696, 19.463], [6.164, 5.439, 17.392], [8.071, 4.734, 15.807], [5.73, 6.539, 14.639], [7.689, 0.463, 22.042], [0.687, 5.715, 22.04], [3.754, 10.431, 15.511], [0.669, 0.732, 19.917], [7.688, 1.836, 23.512], [0.689, 0.465, 22.043], [6.618, 8.292, 17.009], [7.69, 5.712, 22.04], [9.441, 7.12, 21.558], [5.938, 8.378, 23.139], [2.439, 9.849, 21.752], [7.616, 1.612, 16.324], [9.162, 0.738, 16.073], [2.452, 10.445, 16.743], [8.682, 7.566, 14.794], [9.594, 3.794, 14.459], [8.714, 2.182, 10.881], [1.702, 2.228, 10.818], [5.683, 0.371, 17.857], [9.199, 9.984, 14.829], [2.29, 7.087, 18.487], [3.183, 5.702, 14.463], [4.682, 8.378, 19.414], [2.091, 1.144, 13.469], [6.802, 3.292, 18.77], [8.644, 8.884, 13.514], [1.066, 4.718, 11.203], [1.108, 2.937, 16.795], [1.059, 4.277, 15.567], [2.438, 10.163, 14.251], [5.266, 2.709, 15.934]]}, "structure_after_r2SCAN": {"cell_angstrom": [10.5, 10.5, 29.0], "elements": "Si O Si O O O O O O Si O O O O Si Si O Si O Si O O O O Si O Si Si O O Si O O Si Si Si O O O Si O Si O O O Si Si Si Si O O O O O O O O O O O Si Si O O Si O O Si O O O O Hf O O O O O O O O O O O Hf Hf Hf O Hf O O O O O Hf Hf O O Hf O Hf O O O Hf O O O O Hf Hf O O Hf O O O O Hf Hf O O Hf Hf O O Hf O O Hf O O O Hf Hf O O O Hf O Hf O Hf O O Al Al O Gd Al O O O O O O O O Al Gd Al O Al O", "tags": "11101010110010101110000110000110000010011010110111100110111000100001110011112122211211121222111221212222121122212221211121121112211112211221222211111111111111111111", "positions_angstrom": [[6.396, 1.065, 12.678], [9.996, 8.773, 12.553], [2.974, 7.996, 11.893], [9.895, 1.526, 6.358], [5.24, 2.179, 12.876], [2.95, 8.216, 5.636], [2.999, 8.911, 13.163], [3.954, 6.67, 9.061], [8.088, 4.907, 12.972], [1.711, 2.208, 12.414], [7.539, 0.433, 5.59], [5.524, 9.154, 5.561], [1.508, 7.22, 11.864], [8.316, 4.594, 8.002], [6.597, 9.296, 11.037], [4.426, 3.384, 8.884], [5.024, 4.683, 12.849], [7.25, 4.246, 9.181], [0.42, 3.0, 12.931], [0.412, 2.685, 6.901], [1.203, 8.597, 7.548], [1.874, 0.763, 8.526], [1.94, 2.366, 6.485], [7.449, 5.452, 10.307], [8.526, 5.173, 11.476], [10.326, 4.081, 6.336], [7.068, 9.426, 6.032], [8.041, 10.284, 8.631], [0.317, 2.795, 8.53], [5.738, 8.366, 10.049], [1.827, 5.728, 15.476], [9.375, 7.399, 7.582], [2.1, 6.208, 7.131], [9.219, 7.242, 5.964], [4.06, 9.236, 6.291], [2.875, 1.327, 7.336], [1.147, 3.586, 18.423], [3.12, 4.274, 8.556], [8.546, 5.795, 5.639], [4.422, 6.018, 13.541], [7.268, 8.588, 12.299], [1.636, 7.568, 6.358], [7.768, 10.005, 10.16], [5.764, 4.244, 8.531], [7.414, 2.868, 9.983], [4.467, 3.367, 12.127], [8.265, 1.59, 6.467], [4.31, 8.216, 9.311], [-0.003, 7.759, 11.446], [4.497, 3.201, 10.521], [5.762, 0.091, 11.544], [0.289, 7.352, 5.431], [3.415, 0.221, 6.292], [9.746, 6.301, 11.536], [3.224, 8.717, 10.451], [9.588, 9.929, 8.295], [4.078, 6.862, 12.189], [2.876, 3.383, 12.554], [9.991, 1.153, 10.322], [7.849, 1.303, 8.046], [10.303, 8.498, 8.345], [2.657, 5.803, 8.605], [1.433, 5.835, 9.609], [7.112, 9.356, 7.664], [8.732, 4.411, 6.458], [4.313, 8.902, 7.842], [8.168, 8.371, 5.43], [0.816, 1.606, 9.518], [2.117, 10.307, 18.279], [10.48, 8.23, 9.926], [4.19, 2.051, 7.982], [7.878, 3.098, 5.965], [5.443, 0.911, 15.683], [2.532, 5.293, 16.871], [7.824, 8.707, 19.309], [9.381, 10.19, 17.268], [0.328, 4.548, 23.37], [4.158, 3.351, 19.019], [3.83, 4.548, 23.37], [0.329, 9.797, 23.371], [9.081, 2.139, 21.361], [6.378, 0.241, 14.088], [0.243, 5.934, 19.716], [7.33, 9.796, 23.37], [5.964, 9.178, 18.634], [2.235, 8.713, 19.484], [5.56, 5.042, 19.134], [3.831, 9.797, 23.37], [2.079, 1.838, 19.104], [5.58, 10.114, 21.551], [5.578, 2.141, 21.361], [9.081, 10.114, 21.55], [7.322, 5.967, 19.694], [7.239, 0.655, 19.683], [6.688, 3.612, 16.612], [2.079, 8.646, 22.941], [3.826, 7.356, 23.308], [1.203, 9.78, 15.521], [9.081, 3.397, 22.943], [9.504, 3.904, 11.025], [3.83, 5.982, 21.84], [7.332, 4.547, 23.371], [7.332, 7.355, 23.311], [3.831, 2.107, 23.318], [9.102, 7.086, 19.226], [2.08, 4.866, 21.552], [3.783, 0.916, 19.814], [2.142, 1.898, 16.958], [9.081, 4.861, 21.548], [5.58, 3.396, 22.944], [9.081, 8.646, 22.942], [9.049, 7.244, 17.234], [0.33, 7.355, 23.315], [3.831, 0.735, 21.845], [2.074, 7.392, 21.357], [3.807, 5.852, 19.724], [0.331, 2.106, 23.316], [0.867, 7.036, 15.425], [7.006, 6.758, 15.845], [10.012, 8.434, 15.9], [2.082, 2.144, 21.363], [10.058, 2.25, 16.012], [9.2, 10.269, 19.242], [2.08, 3.398, 22.945], [-0.057, 8.73, 19.471], [7.895, 1.662, 12.405], [2.046, 5.458, 18.781], [5.581, 4.864, 21.553], [5.581, 7.39, 21.359], [5.496, 1.837, 19.269], [5.899, 5.454, 17.248], [7.907, 4.841, 15.698], [5.544, 6.608, 14.545], [7.331, 0.732, 21.843], [0.33, 5.984, 21.841], [3.594, 10.582, 15.446], [0.337, 0.966, 19.735], [7.33, 2.105, 23.313], [0.332, 0.734, 21.844], [6.272, 8.253, 16.974], [7.332, 5.981, 21.841], [9.083, 7.389, 21.359], [5.58, 8.647, 22.941], [2.081, 10.118, 21.554], [7.474, 1.75, 16.102], [9.01, 0.846, 15.967], [2.24, 10.69, 16.609], [8.453, 7.713, 14.744], [9.316, 3.666, 14.273], [8.731, 2.236, 10.912], [1.702, 2.267, 10.75], [5.488, 0.451, 17.687], [9.096, 10.101, 14.728], [1.907, 7.351, 18.241], [2.968, 5.775, 14.299], [4.212, 8.675, 19.306], [2.004, 0.884, 13.166], [6.694, 3.347, 18.606], [8.504, 8.987, 13.454], [1.075, 4.797, 11.339], [0.947, 3.157, 16.646], [0.795, 4.415, 15.354], [2.381, 10.072, 14.174], [5.102, 2.797, 15.825]]}, "run_times": ["melt and quench of 2 cells with the learned potential PET-MAD, 64 runs (164 atoms): 2,095 to 5,584 s each on 4 vCPUs (AMD EPYC, Intel Xeon).", "r²SCAN relaxation in VASP, 128 runs (164 atoms): 663 to 18,390 s each on 16 vCPUs (AMD EPYC, Intel Xeon).", "HSE06 single point in VASP, 4 runs (164 atoms): 1,049 to 1,639 s each on 16 vCPUs (AMD EPYC, Intel Xeon)."]}